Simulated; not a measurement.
{"formula": "LaSb3O9", "space_group": "Cmcm", "property": "Raman spectrum", "method": {"name": "harmonic modes at Γ, from force constants, Born charges and Raman tensors by perturbation theory in r²SCAN, with Placzek's formula for a powder's areas at 532 nm and 300 K, off resonance", "program": "The DFT code, with our own scripts for the modes, their symmetries and their areas", "known_error": "In our tests on 40 insulators, half of 110 measured Raman lines were met within 1.4%, and nine in ten within 7%; the line of largest area was the one that is measured strongest in 8 of 10 crystals (whose spectra we took from memory), and no efficiency was set against a measured one."}, "notes": ["Strongest means of largest area. Widths aren't calculated, and a narrow line may stand taller.", "Only a few kinds of bond are examined in naming a mode's motion, so it may also stretch others.", "The values leave out spin–orbit coupling.", "The remaining notes are on the crystal's structure and ground state.", "The gap in r²SCAN is typically 20 to 30% too narrow, by our tests."], "caution": "Some of these results are doubtful; see the notes after them.", "values": {"lines_allowed_by_symmetry": 36, "strongest_line_cm-1": 269, "strongest_line_percent_of_area": 25, "strongest_line_efficiency_1e-9_per_cm_per_sr": 130, "total_efficiency_1e-9_per_cm_per_sr": 530, "lines": [{"frequency_cm-1": 56, "symmetry": "B1g", "area_percent_of_strongest": 13, "kinetic_energy_and_motion": "La 78%, O 18%"}, {"frequency_cm-1": 96, "symmetry": "B1g", "area_percent_of_strongest": 1, "kinetic_energy_and_motion": "O 83%"}, {"frequency_cm-1": 104, "symmetry": "Ag", "area_percent_of_strongest": 15, "kinetic_energy_and_motion": "La 87%"}, {"frequency_cm-1": 110, "symmetry": "B2g", "area_percent_of_strongest": 5, "kinetic_energy_and_motion": "O 96%"}, {"frequency_cm-1": 145, "symmetry": "B3g", "area_percent_of_strongest": "<1", "kinetic_energy_and_motion": "Sb 70%, O 29%"}, {"frequency_cm-1": 156, "symmetry": "Ag", "area_percent_of_strongest": 5, "kinetic_energy_and_motion": "Sb 51%, O 37%"}, {"frequency_cm-1": 163, "symmetry": "B3g", "area_percent_of_strongest": 2, "kinetic_energy_and_motion": "La 88%"}, {"frequency_cm-1": 182, "symmetry": "B1g", "area_percent_of_strongest": 3, "kinetic_energy_and_motion": "Sb 55%, O 42%"}, {"frequency_cm-1": 201, "symmetry": "B2g", "area_percent_of_strongest": 8, "kinetic_energy_and_motion": "Sb 65%, O 35%"}, {"frequency_cm-1": 240, "symmetry": "B1g", "area_percent_of_strongest": "<1", "kinetic_energy_and_motion": "O 100%"}, {"frequency_cm-1": 247, "symmetry": "B2g", "area_percent_of_strongest": "<1", "kinetic_energy_and_motion": "O 81%, Sb 19%"}, {"frequency_cm-1": 258, "symmetry": "B3g", "area_percent_of_strongest": "<1", "kinetic_energy_and_motion": "Sb 61%, O 31%"}, {"frequency_cm-1": 261, "symmetry": "B1g", "area_percent_of_strongest": 3, "kinetic_energy_and_motion": "O 70%, Sb 26%"}, {"frequency_cm-1": 269, "symmetry": "Ag", "area_percent_of_strongest": 100, "kinetic_energy_and_motion": "O 75%, Sb 24%"}, {"frequency_cm-1": 301, "symmetry": "B3g", "area_percent_of_strongest": "<1", "kinetic_energy_and_motion": "O 59%, Sb 41%"}, {"frequency_cm-1": 306, "symmetry": "Ag", "area_percent_of_strongest": 8, "kinetic_energy_and_motion": "Sb 54%, O 46%"}, {"frequency_cm-1": 357, "symmetry": "Ag", "area_percent_of_strongest": 20, "kinetic_energy_and_motion": "O 59%, Sb 41%"}, {"frequency_cm-1": 373, "symmetry": "B2g", "area_percent_of_strongest": 2, "kinetic_energy_and_motion": "O 99%"}, {"frequency_cm-1": 396, "symmetry": "B1g", "area_percent_of_strongest": "<1", "kinetic_energy_and_motion": "O 99%"}, {"frequency_cm-1": 400, "symmetry": "B3g", "area_percent_of_strongest": 4, "kinetic_energy_and_motion": "O 99%"}, {"frequency_cm-1": 428, "symmetry": "B2g", "area_percent_of_strongest": 12, "kinetic_energy_and_motion": "O 93%"}, {"frequency_cm-1": 429, "symmetry": "B1g", "area_percent_of_strongest": 9, "kinetic_energy_and_motion": "O 90%"}, {"frequency_cm-1": 434, "symmetry": "Ag", "area_percent_of_strongest": 2, "kinetic_energy_and_motion": "O 98%"}, {"frequency_cm-1": 495, "symmetry": "B3g", "area_percent_of_strongest": 9, "kinetic_energy_and_motion": "O 89%"}, {"frequency_cm-1": 498, "symmetry": "Ag", "area_percent_of_strongest": 73, "kinetic_energy_and_motion": "O 88%"}, {"frequency_cm-1": 560, "symmetry": "B3g", "area_percent_of_strongest": 3, "kinetic_energy_and_motion": "O 100%; stretches Sb–O"}, {"frequency_cm-1": 570, "symmetry": "Ag", "area_percent_of_strongest": 9, "kinetic_energy_and_motion": "O 100%; stretches Sb–O"}, {"frequency_cm-1": 603, "symmetry": "B2g", "area_percent_of_strongest": "<1", "kinetic_energy_and_motion": "O 97%; stretches Sb–O"}, {"frequency_cm-1": 609, "symmetry": "B1g", "area_percent_of_strongest": "<1", "kinetic_energy_and_motion": "O 97%; stretches Sb–O"}, {"frequency_cm-1": 635, "symmetry": "B3g", "area_percent_of_strongest": 5, "kinetic_energy_and_motion": "O 97%; stretches Sb–O"}, {"frequency_cm-1": 645, "symmetry": "Ag", "area_percent_of_strongest": 13, "kinetic_energy_and_motion": "O 97%; stretches Sb–O"}, {"frequency_cm-1": 706, "symmetry": "B3g", "area_percent_of_strongest": 5, "kinetic_energy_and_motion": "O 98%; stretches Sb–O"}, {"frequency_cm-1": 711, "symmetry": "Ag", "area_percent_of_strongest": 53, "kinetic_energy_and_motion": "O 98%; stretches Sb–O"}, {"frequency_cm-1": 775, "symmetry": "B3g", "area_percent_of_strongest": 3, "kinetic_energy_and_motion": "O 97%; stretches Sb–O"}, {"frequency_cm-1": 789, "symmetry": "Ag", "area_percent_of_strongest": 4, "kinetic_energy_and_motion": "O 98%; stretches Sb–O"}, {"frequency_cm-1": 864, "symmetry": "B3g", "area_percent_of_strongest": 4, "kinetic_energy_and_motion": "O 95%; stretches Sb–O"}], "optical_modes_by_where_symmetry_allows_them": {"Raman": "11Ag + 8B1g + 6B2g + 11B3g", "infrared": "12B1u + 12B2u + 8B3u", "neither Raman nor infrared": "7Au"}, "mean_electronic_permittivity": 3.92}, "structure": {"cell": {"a": 6.556, "b": 8.894, "c": 11.816}, "sites": [["La", "4c", 0, 0.2552, 0.25], ["Sb", "4a", 0, 0, 0], ["Sb", "8f", 0, 0.3783, 0.5917], ["O", "4c", 0, 0.5607, 0.25], ["O", "8f", 0, 0.1638, 0.6151], ["O", "8f", 0, 0.3961, 0.074], ["O", "16h", 0.196, 0.112, 0.0984]], "relaxed_in": "r²SCAN", "starting_structure": "a measured one from the Crystallography Open Database"}, "ground_state": {"method": "r²SCAN", "program": "dft", "energy_above_hull_meV_per_atom": 0, "magnetic_order": "none"}, "notes_on_the_results": {"notes": ["The line at 498 cm⁻¹ is 73% as strong as the strongest, so the calculation's error could make them change places.", "In the vibration at 269 cm⁻¹, with the largest move of an atom taken as 0.1 Å, the first-order changes of length include 0.00 to +0.03 Å for Sb–O (1.93 to 2.02 Å long, and changing most at 1.99) and −0.09 to +0.02 Å for La–O (2.43 to 2.72 Å long, and changing most at 2.72).", "For the three strongest lines, the sites with at least 15% of the kinetic energy are: O1 (28%), O4 (27%), Sb2 (24%) and O2 (18%) in the Ag line at 269 cm⁻¹; O4 (58%) and O2 (26%) in the Ag line at 498 cm⁻¹; O3 (87%) in the Ag line at 711 cm⁻¹. An element's sites are numbered in the structure's order.", "With a least direct gap of only 2.45 eV in r²SCAN, the Raman strengths are rough, and in our test a gap of 1.2 eV gave ZnO the wrong strongest line. They grow fast as a gap narrows, so any error in the gap shows in them, and a laser of 2.33 eV that is near the real gap, or above it, gives other strengths, by resonance.", "A separate calculation of its harmonic spectrum, by frozen waves, found no imaginary mode at its own wavevectors.", "The remaining notes are on the crystal's structure and ground state.", "The crystal's relaxation began in space group P2_1/m with 26 atoms in the primitive cell, and ended within 0.03 Å of the higher symmetry of space group Cmcm."]}, "run_times": {"this_property": ["r²SCAN DFPT Γ-point phonons, permittivity and Born charges with their ground state (26 atoms, 48 k-points, further k-points of its own for the field's response): 2.1 min on 16 vCPUs (AMD EPYC).", "r²SCAN DFPT Raman tensors and χ⁽²⁾ with their ground state (26 atoms, 32 k-points, 108-point k-mesh for the density and further k-points of its own for the field's response): 3.8 min on 16 vCPUs (AMD EPYC).", "Together these used 94 vCPU-minutes."]}}